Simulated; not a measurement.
{"formula": "GdBO3", "space_group": "C2/c", "property": "band gap and magnetic moments under pressure", "method": {"name": "r²SCAN, from cells of slightly less and more volume with the shape and atoms relaxed, at 0 K", "program": "dft", "known_error": "In our tests of r²SCAN on nine mostly stiff crystals without moments, the gap's dE/d ln V was on average 1.0 eV from the measured one and its dE/dP 7 meV per GPa, though a soft crystal's error per GPa can be many times that, and those tests say nothing of a magnet's slopes."}, "notes": ["The remaining notes are on the crystal's structure and ground state.", "The gap in r²SCAN is typically 20 to 30% too narrow, by our tests.", "r²SCAN can choose the wrong magnetic order, or give one to a crystal that really has none."], "caution": "The crystal's structure or ground state is in some doubt; see the notes after the results.", "values": {"gap_slope_with_pressure_meV_per_GPa": 32.0, "gap_slope_with_log_volume_eV": -5.4, "least_direct_gap_slope_with_log_volume_eV": -5.55, "log_moment_slope_with_log_volume": 0.02, "hydrostatic_bulk_modulus_GPa": 169}, "measured": ["Measured on GdBO3 (monoclinic pseudo-vaterite, C2/c): bulk modulus 170 GPa (nanostructure, 300 K, synchrotron powder XRD in diamond anvil cell)."], "structure": {"cell": {"a": 11.48, "b": 6.638, "c": 9.675, "beta": 112.89}, "sites": [["Gd", "4c", 0.25, 0.25, 0], ["Gd", "8f", 0.0858, 0.2433, 0.4993], ["B", "4e", 0, 0.8208, 0.25], ["B", "8f", 0.1185, 0.4637, 0.247], ["O", "4e", 0, 0.3692, 0.25], ["O", "8f", 0.0475, 0.0691, 0.8898], ["O", "8f", 0.1062, 0.3105, 0.7479], ["O", "8f", 0.1257, 0.409, 0.1058], ["O", "8f", 0.2205, 0.409, 0.3868]], "relaxed_in": "r²SCAN", "starting_structure": "a calculated one from the Materials Project"}, "ground_state": {"method": "r²SCAN", "program": "dft", "energy_above_hull_meV_per_atom": 0, "band_gap_eV": 4.89, "magnetic_order": "antiferromagnetic", "kind_of_order_is_decided_in_this_method": false}, "notes_on_the_results": {"notes": ["With 2% less and more volume (steps of 0.02 in ln V), and the shape and atoms relaxed, in the same magnetic order, the pressure changes by +3.53 and −3.23 GPa, which is a bulk modulus of 169 GPa. Each 1% of volume changes a by 0.40%, b by 0.40% and c by 0.24%, and the angles too.", "The r²SCAN gap changes by +104 meV when squeezed and by −112 meV when stretched, so dE/d ln V is −5.40 eV and dE/dP is 32.0 meV per GPa.", "The least direct gap changes by +107 meV when squeezed and by −115 meV when stretched, so its dE/d ln V is −5.55 eV and its dE/dP is 32.8 meV per GPa.", "The integral of the spin density's size, which is 1.41 μB per atom, changes by −0.04% when squeezed and by +0.04% when stretched, so d ln m/d ln V is 0.02.", "The remaining notes are on the crystal's structure and ground state.", "The magnetic order is undecided, since the lowest states are too close to rank with confidence.", "The gap depends on the order: in r²SCAN and on the same k-points, another state, with a net moment of 2.3 μB per formula unit, has a gap that is 0.08 eV narrower."]}, "run_times": {"this_property": ["r²SCAN relaxation in a fixed cell, 7 runs (30 atoms, 144 k-points, spin-polarised): from 2.4 min (4 steps) to 5.1 min (5 steps) on 16 vCPUs (AMD EPYC), summing to 27 min.", "r²SCAN single point with band energies, 3 runs (30 atoms, 144 k-points, bands at 101 k-points, spin-polarised): 92 s to 2.2 min each on 16 vCPUs (AMD EPYC), summing to 5.9 min.", "Together these used 8.7 vCPU-hours."]}}